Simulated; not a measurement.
{"formula": "Ba(O2)5", "space_group": "P4/mcc", "property": "phonon spectrum", "method": {"name": "harmonic phonons by finite displacements in r²SCAN+rVV10", "program": "Our DFT code for the forces and phonopy 4.13 for the interpolation, with our own scripts for the force constants and sums", "known_error": "In our tests of r²SCAN, 11 of 136 crystals with a measured structure had an imaginary mode, and in 7 crystals whose lowest mode was at 20i to 73i cm⁻¹, VASP's lay within 9 cm⁻¹ of it."}, "notes": ["The band gap in r²SCAN+rVV10 is too small for Born charges, so the LO–TO splitting is left out near Γ, and the top of each band of modes may be too low. So may the highest frequency, and any gap between the bands may be too wide or not be real.", "The zone's boundary is listed only where a wave doubles the cell.", "The forces are those of its calculated ferrimagnetic order at 0 K.", "A negative frequency is an imaginary one.", "The remaining notes are on the crystal's structure and ground state.", "Where the moments lie on non-metals, the gap in r²SCAN+rVV10 can be far narrower than a hybrid functional's.", "r²SCAN+rVV10 can choose the wrong magnetic order, or give one to a crystal that really has none."], "caution": "Some of these results are doubtful; see the notes after them.", "values": {"has_imaginary_modes": null, "highest_frequency_cm-1": 1574, "optical_frequencies_at_gamma_cm-1": [-17, -17, 16, 17, 17, 32, 32, 42, 47, 81, 84, 84, 89, 89, 97, 106, 108, 108, 110, 122, 129, 129, 135, 141, 141, 145, 148, 148, 148, 168, 168, 172, 172, 193, 193, 194, 194, 195, 195, 234, 234, 394, 395, 400, 401, 441, 442, 442, 443, 683, 683, 684, 684, 1024, 1109, 1133, 1287, 1379, 1397, 1407, 1419, 1574, 1574], "frequencies_at_zone_boundary_cm-1": {"A": [-27, -27, 32, 32, 56, 56, 56, 56, 89, 89, 91, 91, 91, 91, 94, 94, 94, 94, 99, 99, 99, 99, 110, 110, 122, 122, 130, 130, 138, 138, 161, 161, 161, 161, 175, 175, 182, 182, 182, 182, 211, 211, 241, 241, 399, 399, 399, 399, 442, 442, 442, 442, 683, 683, 684, 684, 1143, 1143, 1143, 1143, 1399, 1399, 1399, 1399, 1570, 1570], "M": [-26, -25, -7, 47, 49, 49, 60, 60, 61, 61, 73, 73, 88, 92, 92, 92, 97, 98, 106, 112, 115, 115, 123, 123, 123, 124, 125, 128, 134, 144, 160, 160, 162, 162, 169, 177, 182, 182, 182, 182, 192, 200, 230, 277, 399, 399, 400, 400, 441, 441, 442, 442, 682, 682, 684, 685, 1099, 1099, 1178, 1178, 1394, 1394, 1404, 1404, 1570, 1570], "X": [-22, -18, 5, 14, 20, 23, 32, 45, 49, 63, 66, 68, 78, 82, 89, 90, 91, 98, 104, 113, 113, 114, 119, 127, 130, 132, 138, 141, 142, 152, 157, 160, 161, 166, 170, 175, 183, 183, 194, 194, 195, 196, 233, 261, 397, 398, 400, 400, 441, 441, 442, 443, 682, 683, 684, 685, 1091, 1097, 1178, 1219, 1392, 1392, 1400, 1408, 1572, 1572], "Z": [-16, -16, -16, -16, 28, 28, 28, 28, 42, 42, 72, 72, 86, 86, 86, 86, 88, 88, 109, 109, 116, 116, 116, 116, 133, 133, 145, 145, 146, 146, 146, 146, 170, 170, 170, 170, 194, 194, 194, 194, 216, 216, 216, 216, 395, 395, 401, 401, 441, 441, 442, 442, 683, 683, 683, 683, 1071, 1071, 1242, 1242, 1398, 1398, 1402, 1402, 1574, 1574], "R": [-6, -6, 17, 17, 26, 26, 47, 47, 68, 68, 69, 69, 89, 89, 96, 96, 100, 100, 102, 102, 109, 109, 122, 122, 124, 124, 133, 133, 148, 148, 161, 161, 162, 162, 171, 171, 183, 183, 194, 194, 216, 216, 227, 227, 398, 398, 400, 400, 441, 441, 442, 442, 683, 683, 684, 684, 1143, 1143, 1170, 1170, 1396, 1396, 1401, 1401, 1572, 1572]}, "dispersion_cm-1": {"(ζ, 0, 0)": {"ζ = 0": [-17, -17, 0, 0, 0, 16, 17, 17, 32, 32, 41, 47, 81, 84, 84, 89, 89, 97, 106, 108, 108, 110, 122, 129, 129, 135, 141, 141, 145, 148, 148, 148, 168, 168, 172, 172, 193, 193, 194, 194, 195, 195, 234, 234, 394, 395, 400, 401, 441, 442, 442, 443, 683, 683, 684, 684, 1024, 1109, 1133, 1287, 1379, 1397, 1407, 1419, 1574, 1574], "ζ = 1/4*": [-33, -4, 16, 19, 24, 30, 30, 31, 36, 44, 45, 66, 74, 86, 87, 87, 94, 104, 109, 109, 110, 111, 119, 126, 126, 128, 130, 145, 146, 149, 157, 159, 164, 166, 171, 175, 189, 189, 194, 194, 194, 195, 234, 246, 396, 396, 400, 400, 441, 442, 442, 443, 683, 683, 684, 684, 1048, 1124, 1135, 1262, 1383, 1396, 1404, 1413, 1573, 1573], "ζ = 1/2": [-22, -18, 5, 14, 20, 23, 32, 45, 49, 63, 66, 68, 78, 82, 89, 90, 91, 98, 104, 113, 113, 114, 119, 127, 130, 132, 138, 141, 142, 152, 157, 160, 161, 166, 170, 175, 183, 183, 194, 194, 195, 196, 233, 261, 397, 398, 400, 400, 441, 441, 442, 443, 682, 683, 684, 685, 1091, 1097, 1178, 1219, 1392, 1392, 1400, 1408, 1572, 1572]}, "(ζ, ζ, 0)": {"ζ = 0": [-17, -17, 0, 0, 0, 16, 17, 17, 32, 32, 41, 47, 81, 84, 84, 89, 89, 97, 106, 108, 108, 110, 122, 129, 129, 135, 141, 141, 145, 148, 148, 148, 168, 168, 172, 172, 193, 193, 194, 194, 195, 195, 234, 234, 394, 395, 400, 401, 441, 442, 442, 443, 683, 683, 684, 684, 1024, 1109, 1133, 1287, 1379, 1397, 1407, 1419, 1574, 1574], "ζ = 5/24*": [-41, -17, 17, 20, 20, 29, 33, 44, 51, 52, 61, 62, 73, 82, 88, 93, 94, 105, 106, 109, 113, 115, 119, 120, 124, 125, 129, 144, 148, 149, 154, 160, 164, 168, 170, 177, 190, 190, 191, 191, 192, 196, 234, 249, 396, 397, 400, 400, 441, 442, 442, 443, 682, 682, 685, 685, 1055, 1122, 1140, 1252, 1385, 1396, 1404, 1411, 1572, 1573], "ζ = 1/4": [-20, -1, 10, 20, 24, 32, 38, 49, 59, 59, 69, 70, 72, 78, 88, 92, 99, 108, 110, 110, 110, 114, 115, 119, 121, 122, 125, 141, 147, 150, 154, 158, 164, 166, 171, 184, 189, 189, 189, 189, 193, 197, 232, 261, 397, 397, 400, 401, 441, 441, 442, 442, 682, 683, 684, 684, 1066, 1117, 1147, 1240, 1387, 1396, 1404, 1406, 1572, 1572], "ζ = 1/2": [-26, -25, -7, 47, 49, 49, 60, 60, 61, 61, 73, 73, 88, 92, 92, 92, 97, 98, 106, 112, 115, 115, 123, 123, 123, 124, 125, 128, 134, 144, 160, 160, 162, 162, 169, 177, 182, 182, 182, 182, 192, 200, 230, 277, 399, 399, 400, 400, 441, 441, 442, 442, 682, 682, 684, 685, 1099, 1099, 1178, 1178, 1394, 1394, 1404, 1404, 1570, 1570]}, "(0, 0, ζ)": {"ζ = 0": [-17, -17, 0, 0, 0, 16, 17, 17, 32, 32, 41, 47, 81, 84, 84, 89, 89, 97, 106, 108, 108, 110, 122, 129, 129, 135, 141, 141, 145, 148, 148, 148, 168, 168, 172, 172, 193, 193, 194, 194, 195, 195, 234, 234, 394, 395, 400, 401, 441, 442, 442, 443, 683, 683, 684, 684, 1024, 1109, 1133, 1287, 1379, 1397, 1407, 1419, 1574, 1574], "ζ = 1/4*": [-18, -18, -8, -8, 21, 21, 32, 32, 35, 42, 50, 51, 85, 85, 88, 88, 90, 107, 107, 108, 110, 110, 115, 125, 125, 137, 139, 144, 144, 148, 148, 153, 169, 169, 172, 172, 194, 194, 195, 195, 200, 200, 229, 229, 394, 395, 400, 401, 441, 442, 442, 443, 683, 683, 684, 684, 1039, 1099, 1171, 1283, 1382, 1398, 1406, 1414, 1574, 1574], "ζ = 7/24*": [-18, -18, -10, -10, 23, 23, 31, 31, 38, 42, 53, 58, 85, 85, 87, 88, 88, 107, 107, 111, 111, 113, 114, 123, 123, 137, 138, 144, 144, 148, 148, 153, 169, 169, 171, 171, 194, 194, 195, 195, 203, 203, 227, 227, 394, 395, 400, 401, 441, 442, 442, 443, 683, 683, 684, 684, 1044, 1095, 1183, 1279, 1384, 1399, 1405, 1412, 1574, 1574], "ζ = 1/2": [-16, -16, -16, -16, 28, 28, 28, 28, 42, 42, 72, 72, 86, 86, 86, 86, 88, 88, 109, 109, 116, 116, 116, 116, 133, 133, 145, 145, 146, 146, 146, 146, 170, 170, 170, 170, 194, 194, 194, 194, 216, 216, 216, 216, 395, 395, 401, 401, 441, 441, 442, 442, 683, 683, 683, 683, 1071, 1071, 1242, 1242, 1398, 1398, 1402, 1402, 1574, 1574]}}, "density_of_states": {"bin_width_cm-1": 100, "percent_of_modes": [23, 36, 5, 4, 8, 0, 6, 0, 0, 0, 1, 4, 1, 3, 3, 3], "percent_imaginary": 2.9}, "mean_frequency_cm-1": null, "zero_point_energy_meV_per_atom": null, "vibrational_entropy_J_per_K_mol_atoms": null, "isochoric_heat_capacity_J_per_K_mol_atoms": null}, "structure": {"cell": {"a": 5.759, "c": 10.014}, "sites": [["Ba", "2a", 0, 0, 0.25], ["O", "4h", 0.5, 0.5, 0.0601], ["O", "16n", 0.0413, 0.3994, 0.1014]], "relaxed_in": "r²SCAN+rVV10", "starting_structure": "a calculated one from the Materials Project"}, "ground_state": {"method": "r²SCAN+rVV10", "program": "our DFT code", "energy_above_hull_meV_per_atom": 167, "magnetic_order": "ferrimagnetic", "kind_of_order_is_decided_in_this_method": false}, "notes_on_the_results": {"notes": ["The force constants are from frozen waves at 6 distinct wavevectors, on a superlattice that is at least 11 Å across. The softest waves were calculated again with more k-points. One more wave was calculated, where the interpolation was imaginary. One further wave was calculated apart, and the interpolation doesn't use it.", "With so small a gap the electrons are smeared by 0.15 eV, as a metal's are, which can put some of them across it.", "It isn't settled whether any mode is imaginary. The lowest calculated mode is 27i cm⁻¹ at A. That mode's stiffness is within the calculation's noise of zero. It has 100% of its kinetic energy on O, and moves the atoms mostly along c. O moves furthest.", "The sums over the modes don't count as values, since they need every mode to be real, which is in doubt. With every imaginary mode, which is 2.9% of all, taken as a real one of the same size, the sums over the zone give a mean frequency of 372 cm⁻¹, a zero-point energy of 69.2 meV per atom, and at 298 K an entropy of 31.7 and a heat capacity of 19.2 J/(K·mol of atoms). The lowest gap in the spectrum runs from 277 to 394 cm⁻¹.", "The dispersion's lines are in the reciprocal axes of the conventional cell, and run from Γ up to the wave that doubles the primitive cell. A point with * is interpolated, which is least sure for the lowest branches, and can make a real mode imaginary. A mode with * that lies below the lowest calculated one may be the interpolation's own error. Here the interpolation may well make the lowest modes too soft. Without the LO–TO splitting, its longitudinal modes may be too low at ζ = 0, and any interpolated point is less sure.", "The remaining notes are on the crystal's structure and ground state.", "The magnetic order is undecided, since the lowest states are too close to rank with confidence.", "The gap depends on the order: in r²SCAN+rVV10 and on the same k-points, another state, with opposed spins and no net moment, has a gap that is 0.15 eV wider."]}, "run_times": {"this_property": ["Our DFT code, r²SCAN+rVV10 single point, 63 runs (spin-polarised): from 21 s (22 atoms, 360 k-points) to 19 min (44 atoms, 384 k-points) on 16 vCPUs, summing to 4.6 h.", "Our DFT code, r²SCAN+rVV10 single point, 15 runs (spin-polarised): from 2.8 min to 11 min (both of those: 88 atoms, 90 k-points) on 32 vCPUs, summing to 98 min.", "phonopy, phonon spectrum and thermal properties from given force constants (22 atoms): 2 s on 4 vCPUs (AMD EPYC).", "Our DFT code, r²SCAN+rVV10 single point (22 atoms, 400 k-points, spin-polarised): 37 s on 16 vCPUs (AMD EPYC).", "Our DFT code, r²SCAN+rVV10 single point, 5 runs (88 atoms, 100 k-points, spin-polarised): 6.2 to 7.7 min each on 32 vCPUs (AMD EPYC), summing to 33 min.", "phonopy, phonon density of states from given force constants (22 atoms): 2 s on 4 vCPUs (AMD EPYC).", "phonopy, phonon dispersion from given force constants (22 atoms): 2 s on 4 vCPUs (AMD EPYC).", "Together these used 144 vCPU-hours."]}}